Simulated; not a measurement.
{"formula": "RbKFe2P2", "space_group": "P4mm", "property": "band gap", "method": {"name": "HSE06, without phonons or spin–orbit coupling", "program": "dft", "known_error": "In our tests HSE06 closed several narrow gaps, of up to 0.3 eV, and an optical one of 0.75 eV. A zero can also be false where the real crystal has a lower symmetry."}, "notes": ["The run keeps the crystal's symmetry, so it could miss a gap that needs orbitals or charges to order.", "The remaining notes are on the crystal's structure and ground state.", "In square sheets of Fe in tetrahedra, r²SCAN gives moments that are too large, and often a gap. Real crystals with such sheets are mostly metals, with smaller moments or, as in FeSe and LiFeAs, no magnetic order.", "r²SCAN+rVV10 can give a metal moments that are too large, or that the real one lacks, and can choose the wrong order."], "caution": "The crystal's structure or ground state is in some doubt; see the notes after the results.", "structure": {"cell": {"a": 3.856, "c": 11.006}, "sites": [["Rb", "1a", 0, 0, 0], ["K", "1b", 0.5, 0.5, 0.4258], ["Fe", "2c", 0.5, 0, 0.7041], ["P", "1a", 0, 0, 0.5883], ["P", "1b", 0.5, 0.5, 0.8196]], "relaxed_in": "r²SCAN+rVV10", "starting_structure": "a calculated one from the Open Quantum Materials Database"}, "values": {"band_gap_eV": 0.0}, "ground_state": {"method": "r²SCAN+rVV10", "program": "dft", "energy_above_hull_meV_per_atom": 0, "band_gap_eV": 0.0, "magnetic_order": "antiferromagnetic"}, "notes_on_the_results": {"notes": ["The remaining notes are on the crystal's structure and ground state.", "In its magnetic order, a distortion strains the crystal by up to 1.7% and shifts atoms by up to 0.03 Å, which is averaged out in the structure that is given."]}, "run_times": {"this_property": ["HSE06 single point with band energies (24 atoms, 16 k-points, bands at 11 k-points, spin-polarised): 33 min on 32 vCPUs (Intel Xeon).", "HSE06 single point, with its SCF unconverged (24 atoms, 16 k-points, spin-polarised): 5.0 min on 32 vCPUs (Intel Xeon).", "HSE06 single point (24 atoms, 16 k-points, spin-polarised): 18 min on 32 vCPUs (Intel Xeon).", "Together these used 30 vCPU-hours."]}}